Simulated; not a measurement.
{"formula": "Mg5CdS6", "space_group": "C2/m", "property": "point defect", "of": {"defect": "Cd on Mg's site", "site": ["Mg", "4g", 0, 0.3349, 0]}, "method": {"name": "HSE06 supercell at one k-point, with the atoms held where r²SCAN left them after a search in PBEsol, and corrected for its size", "program": "VASP 6.6.1, with our DFT code for the band gap and the permittivities, and pydefect 0.10.1 for the correction", "known_error": "This sort of defect wasn't checked systematically, but donors' levels deeper than 0.1 eV were 0.3 eV from measured ones on average, and anion vacancies' 0.5 eV."}, "notes": ["VASP then ran HSE06 on one of the defect's structures and on the perfect cell, with the atoms held. Those are the states that were stable in r²SCAN or might become so, and the hybrid hasn't tested any other charge. The valence-band top is the perfect cell's highest level, moved by r²SCAN's step from its k-point to the true top, and the gap of 3.1 eV is HSE06's by our DFT code.", "An electron that might trap itself beside it wasn't sought. Only the nearest neighbours are listed, so longer bonds may be left out.", "The remaining notes are on the crystal's structure and ground state.", "The gap in r²SCAN is typically 20 to 30% too narrow, by our tests."], "caution": "Some of these results are doubtful; see the notes after them.", "values": {"host_band_gap_eV": 3.06, "stable_charges": [0], "transition_levels": []}, "structure": {"cell": {"a": 6.436, "b": 11.143, "c": 6.434, "beta": 109.52}, "sites": [["Mg", "2a", 0, 0, 0], ["Mg", "4g", 0, 0.3349, 0], ["Mg", "4h", 0, 0.1674, 0.5], ["Cd", "2d", 0, 0.5, 0.5], ["S", "4i", 0.244, 0, 0.7561], ["S", "8j", 0.2448, 0.1704, 0.2466]], "relaxed_in": "r²SCAN", "starting_structure": "a calculated one from the Alexandria database"}, "ground_state": {"method": "r²SCAN", "program": "our DFT code", "energy_above_hull_meV_per_atom": 26, "magnetic_order": "none"}, "notes_on_the_results": {"notes": ["Charges from +2 to −2 were calculated, in a supercell of 48 atoms whose images lie 9.8 Å apart. There, at one mean-value k-point, away from Γ, VASP relaxed 18 defect structures with PBEsol, and then, with r²SCAN, the best at each charge that the defect held. A relaxation stops, often at its first step in the second functional, once it is predicted to gain under 4 meV more in the first or 8 meV in the second, and that gain is counted. One that runs out of steps may have up to 50 meV left. The size correction (after Kumagai and Oba) uses a static permittivity of 16.6 to 16.9 by axis. Of three sites it is on the one that is lowest at a charge of 0, by 0.01 and 0.01 eV in PBEsol. Its other charges were started only there, and on another site its levels may differ.", "The defect is neutral at every Fermi level, with no level found in the gap. No positive state was found to be stable in the gap. No negative state was found to be stable in the gap.", "Counting from the valence-band top, the study from r²SCAN's energies, in the same gap, has no level in the gap.", "At a charge of 0, it has 6 S at 2.66 to 2.72 Å, where Mg had 6 S at 2.59 to 2.64 Å.", "HSE06 often makes so wide a gap too narrow, by a few tenths of an eV or, in the widest, by over 2 eV, so levels may lie further from one edge or both than is given, and one just inside the true gap may be missed."]}, "run_times": {"this_property": ["Our DFT code, r²SCAN single point (12 atoms, 36 k-points): 10 s on 4 vCPUs (AMD EPYC).", "Our DFT code, HSE06 single point with band energies (12 atoms, 36 k-points, bands at 3 k-points): 44 s on 16 vCPUs (AMD EPYC).", "Our DFT code, r²SCAN single point with band energies (12 atoms, 100 k-points, bands at 4 k-points): 17 s on 4 vCPUs (AMD EPYC).", "Our DFT code, r²SCAN DFPT Γ-point phonons, permittivity and Born charges with their ground state (12 atoms, 80 k-points, further k-points of its own for the field's response): 46 s on 16 vCPUs (AMD EPYC).", "pydefect, finite-size charge corrections, 15 runs: 2 to 3 s each on 4 vCPUs (AMD EPYC), summing to 34 s.", "Its runs, timed or not, include those on the perfect crystal, and the semilocal search for the defect's structures."]}}